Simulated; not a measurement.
{"formula": "Ag7TaS6", "space_group": "Pc", "property": "point defect", "of": {"defect": "F on S's site", "site": ["S", "2a", 0.9391, 0.2471, 0.3629]}, "method": {"name": "r²SCAN supercell at one k-point, searched from several starting structures in PBEsol, corrected for its size, and set against HSE06's band edges", "program": "VASP 6.6.1, with our DFT code for the band edges and the permittivity, and pydefect 0.10.1 for the correction"}, "notes": ["F₂ is taken as no richer than at 1000 K and 1 bar, and all else is at 0 K.", "Only the nearest neighbours are listed, so longer bonds may be left out.", "The remaining notes are on the crystal's structure and ground state.", "r²SCAN puts Cu's and Ag's filled d levels too high, so such a compound's gap is typically 0.6 to 1.1 eV too narrow, and can close."], "caution": "Some of these results are doubtful; see the notes after them.", "structure": {"cell": {"a": 7.75, "b": 7.264, "c": 13.249, "beta": 126.58}, "sites": [["Ag", "2a", 0, 0.0147, 0], ["Ag", "2a", 0.0302, 0.4277, 0.9606], ["Ag", "2a", 0.2802, 0.4695, 0.7588], ["Ag", "2a", 0.4436, 0.1406, 0.9361], ["Ag", "2a", 0.6183, 0.2134, 0.7972], ["Ag", "2a", 0.8293, 0.344, 0.5662], ["Ag", "2a", 0.9599, 0.0347, 0.1987], ["Ta", "2a", 0.5727, 0.2479, 0.2615], ["S", "2a", 0.4624, 0.2341, 0.3892], ["S", "2a", 0.4212, 0.0115, 0.1198], ["S", "2a", 0.443, 0.4931, 0.6381], ["S", "2a", 0.8188, 0.273, 0.0325], ["S", "2a", 0.9391, 0.2471, 0.3629], ["S", "2a", 1.0669, 0.2691, 0.7964]], "relaxed_in": "r²SCAN", "starting_structure": "a measured one from the Crystallography Open Database"}, "values": {"host_band_gap_eV": 1.69, "stable_charges": [1, -1], "transition_levels": [{"charges": "+1/-1", "above_valence_band_eV": 1.54, "below_conduction_band_eV": 0.15}], "formation_energy_with_fermi_level_at_valence_band_top_eV": {"+1": 0.06, "-1": 3.14}, "formation_energy_with_fermi_level_in_mid_gap_eV": 0.91, "growth_for_these_energies": {"favours_the_defect": "most", "chemical_potentials_from_elements_at_0_K_eV": {"F": -3.54, "S": -0.38}, "in_equilibrium_with": ["the phases into which the crystal would decompose, in its place", "elemental Ag", "solid Ag₂S from the Materials Project", "solid Ag₃TaS₄ (structure by analogy)", "solid TaF₅ from the Materials Project"]}}, "ground_state": {"method": "r²SCAN", "program": "our DFT code", "energy_above_hull_meV_per_atom": 8, "magnetic_order": "none"}, "notes_on_the_results": {"notes": ["Charges from +1 to −1 were calculated, in a supercell of 56 atoms whose images lie 10.6 Å apart. There, at one mean-value k-point, away from Γ, VASP relaxed 13 defect structures with PBEsol, and then, with r²SCAN, the best at each charge that the defect held. A relaxation stops, often at its first step in the second functional, once it is predicted to gain under 4 meV more in the first or 8 meV in the second, and that gain is counted. One that runs out of steps may have up to 50 meV left. The size correction (after Kumagai and Oba) uses a static permittivity taken as 12.2 to 17.5 by axis. In our DFT code's perturbation theory with r²SCAN a polar vibration is too near zero in frequency to fix the permittivity, and that vibration is taken as real and very soft. Of two sites it is on the one that is lowest at a charge of +1, by 0.10 eV in PBEsol. Its other charges were started only there, and on another site its levels may differ. Of the six sites that S has, only three were calculated.", "Aligned by the mean electrostatic potential, HSE06's valence-band top lies 0.45 eV below r²SCAN's, and its conduction-band bottom 0.15 eV above r²SCAN's, whose gap is 1.10 eV with the supercell's settings. These values leave out spin–orbit coupling, which hardly changes the ground state's gap. Unless it is said below, a deep level stays put while those edges move, so its depth changes by that edge's shift.", "The level (+1/−1) takes more than one electron at once (negative U), and there the charge 0 lies 0.13 eV higher by a hydrogen-like estimate.", "At a charge of +1, it has 1 Ta at 1.89 Å, where S had 1 Ta at 2.31 Å and 3 Ag at 2.47 to 2.75 Å (of which 3 Ag are now 2.97 to 3.52 Å away), and lies 0.4 Å off the site, and 2 Ag atoms have moved 0.8 to 1.1 Å away from the defect's site. At a charge of −1, it has 1 Ta at 1.99 Å and 2 Ag at 2.47 to 2.61 Å, where S had 1 Ta at 2.31 Å and 3 Ag at 2.47 to 2.75 Å (of which 1 Ag is now 2.80 Å away), and lies 1.1 Å off the site, and 2 Ag atoms have moved 0.7 Å towards the defect's site.", "These energies put the crystal 8 meV per atom above its competing phases of other formulas, which is within the functional's error, so it is taken as level with them, which narrows the chemical potentials' range or fixes them.", "It didn't settle on every site, so a lower one may have been missed.", "The remaining notes are on the crystal's structure and ground state.", "The crystal's relaxation moved far from the starting structure.", "Learned potentials relaxed some other structures of this formula and put them higher, and DFT didn't calculate them, so one may still be lower."], "on_the_method": {"known_error": "Twenty donors' levels were 0.15 eV from measured ones on average, but the seven deeper than 0.1 eV were 0.4 off and the worst 1.4; formation energies were 0.5 eV off for Schottky and Frenkel pairs, nearly all in halides, and a like calculation of neutral oxygen vacancies was 0.8 eV off."}}, "run_times": {"this_property": ["Our DFT code, r²SCAN single point (28 atoms, 18 k-points): 32 s on 4 vCPUs (AMD EPYC).", "Our DFT code, HSE06 single point with band energies (28 atoms, 24 k-points, bands at 3 k-points): 7.0 min on 32 vCPUs (AMD EPYC).", "Our DFT code, r²SCAN single point with band energies (28 atoms, 32 k-points, bands at 4 k-points): 16 s on 16 vCPUs (AMD EPYC).", "Our DFT code, r²SCAN DFPT Γ-point phonons, permittivity and Born charges with their ground state (28 atoms, 36 k-points, further k-points of its own for the field's response): 8.7 min on 16 vCPUs (AMD EPYC).", "Our DFT code, r²SCAN DFPT Γ-point phonons with their ground state (28 atoms, 150 k-points): 22 min on 16 vCPUs (AMD EPYC).", "pydefect, finite-size charge corrections, 13 runs: 2 to 4 s each on 4 vCPUs (AMD EPYC), summing to 40 s.", "Its runs, timed or not, include those on the perfect crystal, and any on an element, but not those behind its hull of competing phases."]}}